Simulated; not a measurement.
{"formula": "YMnAlS4", "space_group": "Imma", "property": "lattice thermal conductivity", "of": {"temperature_K": 300}, "method": {"name": "the phonons' Boltzmann equation with three-phonon, four-phonon and isotope scattering but none by spins, and wave-like tunnelling between branches, on forces from r²SCAN", "program": "The DFT code, phono3py 4.13 and FourPhonon 1.3, with our own scripts for the force constants", "known_error": "In our test of r²SCAN near 300 K on 44 crystals that are bonded in three dimensions, it lay typically 13% above single crystals' measured values and 50% above polycrystals', and one in ten was off by a factor of 2. None of those was a metal or a magnet, or held hydrogen."}, "notes": ["The crystal is taken as perfectly ordered, and any mixing of its elements on one kind of site, as in a solid solution, would usually lower the conductivity, and greatly if their masses differ widely.", "The conductivity is a mean over directions, for the perfect lattice as it is at 0 K, whether or not that survives to this temperature.", "The force constants were fitted to the forces in 50 randomly displaced supercells, with Born charges found by perturbation theory with PBEsol+U, on the crystal as relaxed in that, with a U of 3.9 eV on Mn.", "The forces are those of the antiferromagnetic state that was calculated, at 0 K. Heat that the spins carry is left out, and so is their scattering of phonons. That scattering would lower the lattice's part, above all where the spins are disordered. In our test at 300 K, MnF₂, MnO and MnTe, and NiO and Fe₂O₃ with a U, came out at 0.7 to 1.4 times their measured conductivities, but Cr₂O₃ at 3.4 times.", "The strongest bonds set the cubic forces' share, which says little of a loosely held atom.", "The carriers' medians are weighted by the heat that each mode carries, and that of the free path needn't be the product of the other two. These medians follow whichever modes still carry the heat, so more scattering can raise them.", "Branches are counted from the lowest at each wavevector.", "The phonons' mesh has 630 wavevectors, and a listed mode's share of the heat is that of all its equivalent wavevectors together. The modes nearest Γ also stand for the longer waves that the mesh misses, so their shares, and those of the lowest frequencies, depend on the mesh.", "Tunnelling between branches is in the conductivity, and is left out of the shares of the heat and of the medians.", "An element's sites are numbered in the order in which the structure lists them.", "The heat capacity and the diffusivity too are the vibrations' alone.", "Wavevectors q are in the reciprocal axes of the conventional cell.", "The remaining notes are on the crystal's structure and ground state.", "r²SCAN can choose the wrong magnetic order, or give one to a crystal that really has none."], "caution": "The crystal's structure or ground state is in some doubt; see the notes after the results.", "values": {"conductivity_W_per_m_K": 3.8, "conductivity_by_axis_W_per_m_K": {"a": 3.8, "b": 3.9, "c": 3.6}, "isotopically_pure_conductivity_W_per_m_K": 3.8, "conductivity_in_100_nm_grains_W_per_m_K": 2.2, "conductivity_by_axis_within_one_100_nm_grain_W_per_m_K": {"a": 2.1, "b": 2.5, "c": 2.1}, "frequency_below_which_heat_is_carried_in_100_nm_grains_cm-1": {"50%": 59, "90%": 215}, "percent_of_heat_by_the_lowest_three_branches_in_100_nm_grains": 63, "lattice_thermal_diffusivity_mm2_per_s": 2.1, "isochoric_heat_capacity_MJ_per_m3_K": 1.75, "heat_carriers": {"median_free_path_nm": 73, "median_speed_km_per_s": 3.0, "median_lifetime_ps": 21, "percent_of_heat_capacity_that_carries_half_the_heat": 0.36}, "frequency_below_which_heat_is_carried_cm-1": {"50%": 47, "90%": 129}, "percent_of_heat_by_frequency_cm-1": {"0 to 25": 13, "25 to 50": 45, "50 to 75": 20, "75 to 100": 6, "100 to 125": 5, "125 to 150": 2, "150 to 175": 1, "175 to 200": 1, "200 to 225": 1, "225 to 250": 2, "over 250": 3}, "percent_of_heat_by_branch": {"1": 20, "2": 34, "3": 24, "4": 1, "5": 1, "6": 3, "7 to 42": 18}, "modes_that_carry_the_most_heat": [{"branch": 3, "at": "q = (1/9, 0, 1/5)", "equivalent_wavevectors": 4, "frequency_cm-1": 49, "speed_km_per_s": 5.9, "lifetime_ps": 30, "percent_of_heat": 4.2}, {"branch": 3, "at": "q = (1/9, 0, 0)", "equivalent_wavevectors": 2, "frequency_cm-1": 31, "speed_km_per_s": 6.0, "lifetime_ps": 57, "percent_of_heat": 3.8}, {"branch": 2, "at": "q = (1/9, 1/7, 1/5)", "equivalent_wavevectors": 8, "frequency_cm-1": 35, "speed_km_per_s": 3.2, "lifetime_ps": 47, "percent_of_heat": 3.6}, {"branch": 2, "at": "q = (0, 0, 1/5)", "equivalent_wavevectors": 2, "frequency_cm-1": 21, "speed_km_per_s": 3.3, "lifetime_ps": 120, "percent_of_heat": 3.5}, {"branch": 2, "at": "q = (1/9, 1/7, 0)", "equivalent_wavevectors": 4, "frequency_cm-1": 27, "speed_km_per_s": 3.3, "lifetime_ps": 72, "percent_of_heat": 3.3}, {"branch": 3, "at": "q = (0, 1/7, 1/5)", "equivalent_wavevectors": 4, "frequency_cm-1": 54, "speed_km_per_s": 5.8, "lifetime_ps": 21, "percent_of_heat": 3.0}, {"branch": 2, "at": "q = (1/9, 0, 0)", "equivalent_wavevectors": 2, "frequency_cm-1": 17, "speed_km_per_s": 3.4, "lifetime_ps": 140, "percent_of_heat": 2.9}, {"branch": 1, "at": "q = (1/9, 1/7, 0)", "equivalent_wavevectors": 4, "frequency_cm-1": 27, "speed_km_per_s": 3.2, "lifetime_ps": 72, "percent_of_heat": 2.9}], "heat_capacity_weighted_anharmonic_linewidth_percent_of_frequency": 3.0, "cubic_forces_at_classical_thermal_displacements_percent_of_harmonic": 20, "four_phonon_percent_of_heat_carrying_phonons_scattering": 11, "tunnelling_percent_of_conductivity": 8}, "structure": {"cell": {"a": 7.486, "b": 7.561, "c": 10.574}, "sites": [["Y", "4a", 0, 0, 0], ["Mn", "4c", 0.25, 0.25, 0.25], ["Al", "4e", 0, 0.25, 0.6299], ["S", "8h", 0, 0.0072, 0.256], ["S", "8i", 0.2425, 0.25, 0.4971]], "relaxed_in": "r²SCAN", "starting_structure": "a calculated one from the Alexandria database"}, "ground_state": {"method": "r²SCAN", "program": "dft", "energy_above_hull_meV_per_atom": 75, "magnetic_order": "antiferromagnetic"}, "notes_on_the_results": {"notes": ["The conductivity would be 12% higher without four-phonon scattering, and unchanged in the relaxation-time approximation.", "Our own correction for the longest sound waves, which phono3py's mesh samples poorly, gives 16% of the conductivity.", "The grains' walls are taken to scatter every phonon. The conductivity in grains includes 0.31 W/(m K) of tunnelling, which was calculated again with the walls' scattering added to the modes' widths. The values by axis within one grain include tunnelling.", "Tunnelling isn't calculated again for the mean values without four-phonon scattering and with one isotope of each element, but is held at 0.30 W/(m K).", "By the fitted force constants, the lowest optical mode at Γ is 63 cm⁻¹, with 42% of its kinetic energy on Y, 40% on Mn and 18% on S (13% on S2); and the lowest mode of the waves that double the cell, at q = (1/2, 0, 1/2), is 56 cm⁻¹, with 51% of its kinetic energy on Y, 29% on Mn and 20% on S (12% on S1). A mode can be low because its atoms are heavy, so these shares needn't show which atom is held most loosely.", "A separate calculation of its harmonic spectrum, by frozen waves, found no imaginary mode at its own wavevectors.", "The remaining notes are on the crystal's structure and ground state.", "Without a U, the gap in r²SCAN of a compound with moments on an open d shell can be several times too narrow."]}, "run_times": {"this_property": ["Drawing of randomly displaced supercells: 2 s on 4 vCPUs (AMD EPYC).", "r²SCAN single point, 54 runs (spin-polarised): from 19 s (84 atoms, 4 k-points) to 2.0 min (140 atoms, 2×2×2 k-mesh) on 16 vCPUs, summing to 44 min.", "PBEsol+U single point (28 atoms, 3×3×3 k-mesh, spin-polarised): 23 s on 4 vCPUs (AMD EPYC).", "PBEsol+U single point, 2 runs (28 atoms, spin-polarised): 15 s (72 k-points) and 20 s (64 k-points) on 16 vCPUs (AMD EPYC).", "PBEsol+U relaxation (28 atoms, 36 k-points, spin-polarised, 5 steps): 19 s on 16 vCPUs (AMD EPYC).", "PBEsol+U single point with band energies, 2 runs (28 atoms, 72 k-points, spin-polarised): 16 s (bands at 4 k-points) and 45 s (bands at 72 k-points) on 16 vCPUs (AMD EPYC).", "PBEsol+U DFPT permittivity and Born charges with their ground state (28 atoms, 72 k-points, further k-points of its own for the field's response, spin-polarised): 3.1 min on 16 vCPUs (AMD EPYC).", "phono3py and FourPhonon, phonon Boltzmann transport with three-phonon scattering and randomly sampled four-phonon processes, after a fit of force constants to given forces (14 atoms, 630 three-phonon q-points): 5.2 min on 16 vCPUs (AMD EPYC).", "Together these used 15 vCPU-hours."]}}